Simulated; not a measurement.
{"formula": "CaVSiO5", "space_group": "C2/c", "property": "band gap and magnetic moments under pressure", "method": {"name": "r²SCAN+U (U = 1 eV on V), from cells of slightly less and more volume with the shape and atoms relaxed, at 0 K", "program": "dft", "known_error": "In our tests of r²SCAN on nine mostly stiff crystals without moments, the gap's dE/d ln V was on average 1.0 eV from the measured one and its dE/dP 7 meV per GPa, though a soft crystal's error per GPa can be many times that, and those tests say nothing of a magnet's slopes."}, "notes": ["The remaining notes are on the crystal's structure and ground state.", "r²SCAN+U can choose the wrong magnetic order, or give one to a crystal that really has none.", "A U can give moments to a compound with one d electron that really has none, as it does the metal SrVO₃, and VO₂, whose ions really pair."], "caution": "Some of these results are doubtful; see the notes after them.", "values": {"gap_slope_with_pressure_meV_per_GPa": null, "gap_slope_with_log_volume_eV": null, "least_direct_gap_slope_with_log_volume_eV": null, "log_moment_slope_with_log_volume": 0.29, "hydrostatic_bulk_modulus_GPa": 138}, "structure": {"cell": {"a": 6.534, "b": 8.67, "c": 6.91, "beta": 113.41}, "sites": [["Ca", "4e", 0, 0.3318, 0.25], ["V", "4a", 0, 0, 0], ["Si", "4e", 0, 0.6822, 0.25], ["O", "4e", 0, 0.0637, 0.25], ["O", "8f", 0.1037, 0.2111, 0.6155], ["O", "8f", 0.1854, 0.4346, 0.911]], "relaxed_in": "r²SCAN+U (U = 1 eV on V)", "starting_structure": "a calculated one from the Materials Project"}, "ground_state": {"method": "r²SCAN+U", "program": "dft", "energy_above_hull_meV_per_atom": 0, "band_gap_eV": 0.89, "magnetic_order": "antiferromagnetic", "kind_of_order_is_decided_in_this_method": false}, "notes_on_the_results": {"notes": ["With 2% less and more volume (steps of 0.02 in ln V), and the shape and atoms relaxed, in the same magnetic order, the pressure changes by +2.87 and −2.64 GPa, which is a bulk modulus of 138 GPa. Each 1% of volume changes a by 0.49%, b by 0.22% and c by 0.39%, and the angles too.", "The r²SCAN+U gap changes by −29 meV when squeezed and by −1 meV when stretched. Those make no single slope. The squeezed side alone gives a dE/d ln V of 1.46 eV and the stretched side −0.04, and neither counts as a result.", "The least direct gap changes by −25 meV when squeezed and by 0 meV when stretched. Those make no single slope. The squeezed side alone gives a dE/d ln V of 1.25 eV and the stretched side −0.02, and neither counts as a result.", "The integral of the spin density's size, which is 0.15 μB per atom, changes by −0.56% when squeezed and by +0.59% when stretched, so d ln m/d ln V is 0.29.", "The remaining notes are on the crystal's structure and ground state.", "The magnetic order is undecided, since the lowest states are too close to rank with confidence.", "The gap depends on the order: in r²SCAN+U and on the same k-points, another state, with a net moment of 1.0 μB per formula unit, has a gap that is 0.28 eV narrower."]}, "run_times": {"this_property": ["r²SCAN+U relaxation in a fixed cell, 7 runs (32 atoms, 120 k-points, spin-polarised): from 31 s (2 steps) to 71 s (4 steps) on 16 vCPUs (AMD EPYC), summing to 6.0 min.", "r²SCAN+U single point with band energies, 3 runs (32 atoms, 120 k-points, spin-polarised): from 35 s to 38 s (both of those: bands at 34 k-points) on 16 vCPUs (AMD EPYC), summing to 1.9 min.", "Together these used 2.1 vCPU-hours."]}}